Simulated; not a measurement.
{"formula": "Mg3Al13", "space_group": "Amm2", "property": "orbital make-up of the electronic states", "method": {"name": "r²SCAN, with Löwdin's projections of the states", "program": "our DFT code", "known_error": "In our tests on 61 crystals, our DFT code and VASP agreed within 0.05 eV on a centre and 1 point on a share nine times in ten, but another choice of orbitals often changes a share by 10 to 60% of itself, and typically moves a centre by 0.1 eV, or by 0.3 for an early metal's d and 0.7 for a metal's p."}, "notes": ["Our DFT code projects the states on free atoms' orbitals, made orthogonal by Löwdin's method, and our own script averages over energy, so counts and shares are approximate.", "A shell's centre is the mean energy of the middle 80% of its filled states, over all its element's atoms, and its marks are the means around their 10% and 90% points. Its count includes its share of the bonds, so a formally empty shell has one too.", "Energies are from the Fermi level, and states are counted down to −17 eV. A shell may have gaps between its marks, so its centre is a mean and needn't be a level. Weight in a distant band can pull a mark far out, and the centre too.", "Densities of states are of both spins, and are converged to about 5%, except beside narrow peaks and in dips. Those at the Fermi level are averaged over about 0.1 eV, so beside a steep edge they take in its tail.", "The rest of the states lies in shells that aren't named, such as most elements' outer s, or in no orbital, as between the atoms. Most metals' empty p shells aren't projected on, so their neighbours' counts and shares take in part of that weight."], "values": {"filled_shells": {"Al 3p": {"electrons_per_atom": 2.2, "centre_eV": -4.04, "lower_mark_eV": -8.3, "upper_mark_eV": -0.8}}, "states_at_the_fermi_level_per_eV_per_atom": 0.32, "mean_states_per_eV_per_atom_in_ranges_from_the_fermi_level": {"−1.5 to 0 eV": 0.36, "−0.3 to 0 eV": 0.32, "0 to 0.3 eV": 0.34, "0 to 1.5 eV": 0.38}, "shares_at_the_fermi_level_percent": {"Al 3p": 64, "the rest": 36}, "states_at_the_fermi_level_per_eV_per_atom_of_its_element": {"Al 3p": 0.25}}, "structure": {"cell": {"a": 8.19, "b": 8.147, "c": 8.146}, "sites": [["Mg", "2a", 0, 0, 0], ["Mg", "4c", 0.253, 0, 0.2545], ["Al", "2a", 0, 0, 0.5057], ["Al", "2b", 0.5, 0, -0.0012], ["Al", "2b", 0.5, 0, 0.5082], ["Al", "4c", 0.2521, 0, 0.7517], ["Al", "4d", 0, 0.2464, 0.7518], ["Al", "4e", 0.5, 0.2454, 0.7542], ["Al", "8f", 0.2526, 0.2483, 0.5033]], "relaxed_in": "r²SCAN", "starting_structure": "a calculated one from the Alexandria database"}, "ground_state": {"method": "r²SCAN", "program": "our DFT code", "energy_above_hull_meV_per_atom": 31, "magnetic_order": "none"}, "notes_on_the_results": {"notes": ["Within 1.5 eV of the Fermi level the density of states, per eV and atom and averaged over about 0.1 eV, is highest (0.43) at +1.40 eV. Within 1.5 eV of the Fermi level it is lowest (0.30) at −0.05 eV."]}, "run_times": {"this_property": ["Our DFT code, r²SCAN single point with density of states (16 atoms, 180 k-points, 1,152-point k-mesh for the density of states): 35 s on 16 vCPUs (AMD EPYC)."]}}